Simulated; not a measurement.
{"formula": "SrLaIn2", "space_group": "P4/mmm", "property": "relaxed structure and formation energy", "method": {"name": "r²SCAN", "program": "dft", "known_error": "On alloys and other crystals with few anions or none in our tests, it missed measured formation enthalpies by 0.05 eV per atom and volumes by 1.5% on average. Its competing phases and elements may have used any of our builds. Put on one zero, their energies agreed within 0.13 meV per atom in nine of ten, but about one magnetic run in fifty ended in another state."}, "notes": ["A learned potential took the relaxation's first steps, and DFT finished it. No distortion of lower symmetry was looked for, except any that an order of spins or orbitals brings, so the crystal may be unstable against one.", "The hull is built from a list of measured and predicted phases of these elements, in the same method. Most of those were relaxed by a learned potential and then loosely by DFT, which in a few left the potential's cell as it was.", "The states at the Fermi level are averaged over about 0.1 eV.", "The formation energy is relative to fcc Sr (ferromagnetic in r²SCAN, unlike the real metal; the moments lower that metal by about 8 meV per Sr atom), double hcp La and tetragonal In."], "caution": "Some of these results are doubtful; see the notes after them.", "structure": {"cell": {"a": 5.662, "c": 4.006}, "sites": [["Sr", "1a", 0, 0, 0], ["La", "1c", 0.5, 0.5, 0], ["In", "2e", 0, 0.5, 0.5]], "relaxed_in": "r²SCAN", "before_relaxation": {"source": "a calculated one from the Alexandria database", "space_group": "P4/mmm", "cell": {"a": 5.683, "c": 3.992}, "sites": [["Sr", "1a", 0, 0, 0], ["La", "1c", 0.5, 0.5, 0], ["In", "2e", 0, 0.5, 0.5]]}}, "values": {"formation_energy_eV_per_atom": -0.581, "energy_above_hull_meV_per_atom": 31, "cohesive_energy_eV_per_atom": 3.21, "band_gap_eV": 0.0, "states_at_fermi_level_per_eV_per_atom": 0.6, "unenhanced_sommerfeld_coefficient_mJ_per_K2_per_mol_of_atoms": 1.42, "density_g_per_cm3": 5.9, "volume_Å3_per_atom": 32.1, "magnetic_order": "none", "dimensions_of_bonding": 3, "is_polar": false, "nearest_neighbours_Å": {"La–In": 3.47, "Sr–In": 3.47}, "neighbours": {"Sr": "8 In at 3.47 Å, 4 La at 4.00 Å and 2 Sr at 4.01 Å", "La": "8 In at 3.47 Å, 4 Sr at 4.00 Å and 2 La at 4.01 Å", "In": "4 Sr at 3.47 Å and 4 La at 3.47 Å"}, "lowest_mixture_of_other_formulas": [{"formula": "LaIn", "space_group": "I4/mmm", "share_of_atoms": 0.5, "formation_energy_eV_per_atom": -0.66, "structure_is_from": "our own calculations"}, {"formula": "SrIn", "space_group": "Fdd2", "share_of_atoms": 0.5, "formation_energy_eV_per_atom": -0.564, "structure_is_from": "the Materials Project"}], "energy_above_that_mixture_meV_per_atom": 31}, "notes_on_the_results": {"notes": ["Another structure of this formula, one built by analogy with a form of SrLaGa₂, in space group P2_1/m, lies 24 meV per atom below the crystal. That structure has a formation energy of −0.605 eV per atom and 34.6 Å³ per atom, and is listed with 8 atoms in its primitive cell. On its own mesh of k-points, that structure's gap is zero in r²SCAN.", "The relaxed crystal is itself among the listed phases, one from Alexandria.", "No lower state came from starting with parallel or opposed spins."]}, "run_times": {"relaxation_and_ground_state": ["The learned potential PET-MAD, first guess at the structure, which DFT may not use (4 atoms): 13 s on 4 vCPUs (AMD EPYC).", "r²SCAN single point, 11 runs: from 5 s (4 atoms, 300 k-points, light settings) to 15 s (8 atoms, 160 k-points, spin-polarised, light settings) on 4 vCPUs (AMD EPYC), summing to 95 s.", "r²SCAN relaxation (4 atoms, 300 k-points, 4 steps): 10 s on 4 vCPUs (AMD EPYC).", "r²SCAN relaxation (4 atoms, 1,620 k-points, 5 steps): 13 s on 16 vCPUs (AMD EPYC).", "r²SCAN single point with band energies (4 atoms, 350 k-points, bands at 176 k-points): 9 s on 4 vCPUs (AMD EPYC).", "Together these used 12 vCPU-minutes."]}}